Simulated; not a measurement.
{"formula": "TiVCr", "space_group": "Cmcm", "property": "electric field gradients and quadrupole couplings", "method": {"name": "r²SCAN", "program": "dft", "known_error": "In our tests on 74 crystals, none a known magnet or with a U, 83 quadrupole couplings lay typically 10% from the measured ones, but small ones can be far off, and in four salts with nearly degenerate d orbitals Fe's Mössbauer splittings were mostly 1.6 to 3 times too large."}, "notes": ["The gradients are for atoms at rest. Vzz is the tensor's principal value of largest size. A coupling is the size of eQVzz/h, for the isotope's tabulated quadrupole moment Q (Stone, IAEA, INDC(NDS)-0833, 2021).", "The gradients are those of the magnetic state, whose order, uneven filling of the orbitals or slight distortion can give a site a gradient or an asymmetry that the structure's symmetry forbids. Where it makes a site's atoms differ, the largest is given. An NQR line leaves out the hyperfine field of that order, which would split it.", "The remaining notes are on the crystal's structure and ground state.", "r²SCAN puts the magnetic metals Cr, Fe and Co too low in energy beside many of their compounds, so one that has been made can seem unstable, most of all where that element is among its competing phases.", "r²SCAN can give a metal moments that are too large, or that the real one lacks, and can choose the wrong order."], "caution": "Some of these results are doubtful; see the notes after them.", "values": {"sites": {"Ti": {"Vzz_1e21_V_per_m2": -1.28, "asymmetry": 0.26, "isotope": "49Ti", "quadrupole_coupling_size_MHz": 7.66, "highest_NQR_line_MHz": 1.63}, "V": {"Vzz_1e21_V_per_m2": 0.4, "asymmetry": 0.85, "Vzz_axis": "along b", "isotope": "51V", "quadrupole_coupling_size_MHz": 0.509, "highest_NQR_line_MHz": 0.101}, "Cr": {"Vzz_1e21_V_per_m2": -0.84, "asymmetry": 0.38, "isotope": "53Cr", "quadrupole_coupling_size_MHz": 3.04, "highest_NQR_line_MHz": 1.55}}}, "structure": {"cell": {"a": 3.048, "b": 12.791, "c": 4.394}, "sites": [["Ti", "4c", 0, 0.0819, 0.25], ["V", "4c", 0, 0.7607, 0.25], ["Cr", "4c", 0, 0.409, 0.25]], "relaxed_in": "r²SCAN", "starting_structure": "a calculated one from the Alexandria database"}, "ground_state": {"method": "r²SCAN", "program": "dft", "energy_above_hull_meV_per_atom": 77, "magnetic_order": "antiferromagnetic"}, "notes_on_the_results": {"notes": ["By Löwdin's projections, V's d orbitals hold 3.98 electrons, and dxy + dx²−y² − (dxz + dyz)/2 − dz² is −0.05, with z along the axis of Vzz. These counts move charge from anions to cations, so they compare only between sites with like neighbours, and to about 0.03 electron. A positive imbalance makes Vzz more positive, but uneven p orbitals, which aren't counted, often outweigh it.", "At Ti and Cr, a coarser mesh of k-points may change the gradient by up to a quarter, or by 0.04 × 10²¹ V/m² where it is small.", "Where the asymmetry is near 1, Vzz's sign and axis say little."]}, "run_times": {"this_property": ["r²SCAN single point with electric field gradients, 2 runs (12 atoms, spin-polarised): 27 s (1,088 k-points) and 39 s (528 k-points) on 16 vCPUs.", "r²SCAN single point (12 atoms, 560 k-points, spin-polarised): 2.6 min on 16 vCPUs (Intel Xeon).", "Together these used 59 vCPU-minutes."]}}